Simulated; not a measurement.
{"formula": "Ag(AsF6)F", "space_group": "Pnma", "property": "lattice thermal conductivity", "of": {"temperature_K": 300}, "method": {"name": "the phonons' Boltzmann equation by relaxation times, with three-phonon and isotope scattering but none by spins, and wave-like tunnelling between branches, on forces from r²SCAN", "program": "The DFT code and phono3py 4.13, with our own scripts for the force constants", "known_error": "In our tests near 300 K, some in PBEsol, crystals that were too anharmonic for this method or had imaginary modes came out at 0.3 to 4 times the measured value."}, "notes": ["The forces are those of the antiferromagnetic state that was calculated, at 0 K. Heat that the spins carry is left out, and so is their scattering of phonons. That scattering would lower the lattice's part, above all where the spins are disordered. In our test at 300 K, MnF₂, MnO and MnTe, and NiO and Fe₂O₃ with a U, came out at 0.7 to 1.4 times their measured conductivities, but Cr₂O₃ at 3.4 times.", "An element's sites are numbered in the order in which the structure lists them.", "Wavevectors q are in the reciprocal axes of the conventional cell.", "The remaining notes are on the crystal's structure and ground state.", "r²SCAN can choose the wrong magnetic order, or give one to a crystal that really has none."], "caution": "Some of these results are doubtful; see the notes after them.", "structure": {"cell": {"a": 7.645, "b": 7.052, "c": 9.775}, "sites": [["Ag", "4c", 0.1367, 0.25, 0.2425], ["As", "4c", 0.3053, 0.25, 0.5601], ["F", "4c", 0.0134, 0.25, 0.0164], ["F", "4c", 0.1035, 0.25, 0.6334], ["F", "4c", 0.3899, 0.25, 0.1839], ["F", "8d", 0.1215, 0.5747, 0.1718], ["F", "8d", 0.2397, 0.0771, 0.4412]], "relaxed_in": "r²SCAN", "starting_structure": "a measured one from the Crystallography Open Database"}, "values": {"conductivity_W_per_m_K": null}, "ground_state": {"method": "r²SCAN", "program": "dft", "energy_above_hull_meV_per_atom": 0, "magnetic_order": "antiferromagnetic"}, "notes_on_the_results": {"notes": ["The conductivity isn't settled, since the fitted force constants give imaginary phonons, among them one of 19i cm⁻¹ at q = (1/3, 0, 0) (in the Brillouin zone of Pnma), with 94% of its kinetic energy on F (31% on F2 and 25% on F4), so the crystal may be unstable at 0 K in this method, though the error from the fit or the k-points can be as large in a soft mode.", "With the imaginary modes simply left out, phono3py gives 0.73 W/(m K) at 300 K, as a mean over directions, with principal values from 0.46 to 1.2. That is by relaxation times and tunnelling, and without four-phonon scattering. It may be far off, and counts as no value. In our test in DFT, five real crystals with modes of up to 110i cm⁻¹ came out at 0.3 to 1.9 times their measured conductivities.", "Its harmonic spectrum, by frozen waves, leaves it unsettled whether any mode is imaginary. The lowest came out at 16i cm⁻¹ at Γ.", "The remaining notes are on the crystal's structure and ground state.", "Without a U, the gap in r²SCAN of a compound with moments on an open d shell can be several times too narrow."]}, "run_times": {"this_property": ["Drawing of randomly displaced supercells: 2 s on 4 vCPUs (AMD EPYC).", "r²SCAN single point, 44 runs (spin-polarised): from 38 s (108 atoms, 4 k-points) to 4.2 min (180 atoms, 9 k-points) on 16 vCPUs (AMD EPYC), summing to 67 min.", "PBEsol+U single point, 2 runs (36 atoms, 24 k-points, spin-polarised): 41 to 54 s each on 4 vCPUs (AMD EPYC).", "PBEsol+U search for the lowest filling of the orbitals (36 atoms, 4 k-points, spin-polarised, light settings): 30 s on 4 vCPUs (AMD EPYC).", "PBEsol+U relaxation, 3 runs (36 atoms, spin-polarised): from 32 s (24 k-points, 5 steps) to 50 s (24 k-points, 8 steps) on 16 vCPUs (AMD EPYC), summing to 2.1 min.", "PBEsol+U single point with band energies, 2 runs (36 atoms, 72 k-points, spin-polarised): 38 s (bands at 8 k-points) and 84 s (bands at 43 k-points) on 16 vCPUs (AMD EPYC).", "PBEsol+U DFPT permittivity and Born charges with their ground state (36 atoms, 36 k-points, 96-point k-mesh for the field's response in a reduced basis, spin-polarised): 13 min on 16 vCPUs (AMD EPYC).", "phono3py, harmonic phonons, after a fit of force constants to given forces (36 atoms, 125 q-points): 1.7 min on 16 vCPUs (Intel Xeon).", "phono3py, phonon Boltzmann transport by relaxation times with three-phonon scattering, after a fit of force constants to given forces (36 atoms, 125 q-points): 3.2 min on 16 vCPUs (Intel Xeon).", "Together these used 24 vCPU-hours."]}}